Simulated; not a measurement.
{"title": "HF splitting its H–F bond over HfF₂ and O, with H₂O as the proton's relay, on fluorinated monoclinic HfO₂(001), with 7.6 bridging F per nm²", "sort": "a cation's further halogenation", "process": "chemical etching, by neutral molecules or atoms in a vacuum, with no ions, light or solvent", "equation": "*HfF₂ + *O + HF(g) + H₂O(g) → *HfF₂–F + *O–H + H₂O(g)", "notation": "A star marks an atom that is bound to the rest of the solid, a dot a dangling bond, and (g) one molecule or atom in the gas. A cation is written with every halogen that touches it, shared ones included, and without its other anions, so that isn't its valence.", "surface": "fluorinated monoclinic HfO₂(001), with 7.6 bridging F per nm².", "molecules": ["HF, hydrogen fluoride", "H₂O, water"], "series": [{"series": "A molecule parts over two of the surface's atoms (the etchant: HF; the surface: fluorinated monoclinic HfO₂(001), with 7.6 bridging F per nm²; the site: 1; the cation's halogens: F₂; the atoms to which its halves are drawn: Hf and O)", "what_changes": "the proton's relay", "here": "H₂O"}, {"series": "A molecule parts over two of the surface's atoms (the etchant: HF; the proton's relay: H₂O; the cation's halogens: F₂; the atoms to which its halves are drawn: a cation and O)", "what_changes": "the surface and its site", "here": "fluorinated monoclinic HfO₂(001), with 7.6 bridging F per nm²; site 1, Hf and O"}], "method": {"slab": "The slab was cut from the bulk crystal, with 4 trilayers, of which the lowest is held. Water was split on it, at places that were sought with the learned potential PET-MAD and ranked in r²SCAN+rVV10, and each OH was then replaced by F. Its back has the same ending, which is held too. For this record DFT relaxed all but the 28 held atoms of the slab's 104 (Hf₃₂O₅₆F₁₆), in a periodic cell of 10.18 by 10.37 Å at 90° (1.06 nm²) that is 27.5 Å high.", "dft": "Plane-wave PAW DFT, with a cutoff of 570 eV (around which the plane waves fade out), the Γ point alone, Gaussian smearing of 0.01 eV and a dipole correction. Each gas is one molecule in a box, at the same cutoff. Structures were converged on r²SCAN+rVV10's own forces, to 0.03 eV/Å unless a doubt says otherwise, by our optimiser, in which a learned potential only chooses the next point. Each energy is then a single point with a search for lower electronic states, magnetic ones included. The values in HSE06-D3(BJ), rev-vdW-DF2, RPBE and ωB97M-V are such single points on r²SCAN+rVV10's structures, and not those methods' own minima or saddles. RPBE has no dispersion term, so can put a state that dispersion binds, as it does a large adsorbed molecule, far too high.", "search": "Paths were searched with the potential PET-MAD (PET-MAD-S 1.6, learned from r²SCAN without spin), with D3(BJ) added. From 6 choices of reacting atoms it relaxed 162 poses with the bonds half made, tried to climb from 26 of them to saddles, and drove the bonds from 16 other starts, and found 18 paths, repeats included. The choices were of these sorts: over two bonded atoms; over two atoms that aren't bonded. One of the lowest paths was then tried in DFT. A lower path, or another reaction altogether, may exist. Any barrier between the gas and the path's start wasn't searched for in DFT. Beside those counts, a second search from 40 new starts, with another learned potential, offered DFT one further path. The lowest product was also sought by a second search, from new starts.", "zero_point_terms": "They are harmonic, from the vibrations of 13 atoms at and around the reacting bonds, with all the others held."}, "known_errors": ["This sort of step hasn't been checked against measurements. Where 17 saddles from the same search were set against experiments, mostly for small molecules on silicon and metals, r²SCAN+rVV10's energy from the gas was off by 0.38 eV on average (70% of their mean size), and too low in 16.", "In a random 44 steps with a whole barrier, a harder search from another seed moved that by a mean 0.04 eV (3%), and lowered no highest saddle by over 0.05 eV, but in two it found only a barrier 0.3 or 0.5 eV (5 or 48%) higher. Of eight with a partial or stray path, it lowered one by 1.05 eV (75% of those barriers' mean). Of 11 with no barrier, it gave a saddle in one. ", "Energies are electronic ones, extrapolated to no smearing, with no zero-point, thermal or entropy terms and no spin–orbit coupling. They hold for this slab and coverage, and the slab's size wasn't varied for this case."], "doubts": ["Some of these results are doubtful; see the notes after them."], "reacting_bonds": {"mechanism_searched": "The molecule's F goes to Hf. Its H goes to O. The proton goes by way of H₂O, which takes it and gives up one of its own.", "site_and_mechanism": "over two bonded atoms", "bonds_to_form": ["Hf89–F105", "O107–H106", "O99–H108"], "bonds_to_break": ["F105–H106", "O107–H108"], "bonds_free_to_break_or_stay": ["Hf89–O99"]}, "outcome": "No barrier was found along this path. DFT followed it downhill to the reacted state. It starts 0.78 eV below the reactants apart, with the gas's nearest atom 2.6 Å from one of the surface's. The gas can also stay whole, as the adsorbed complex, and the barrier from that is unknown. The step's largest rise is from the path's end to the products apart.", "values": [{"quantity": "barrier from the path's start to its end", "definition": "No saddle was found, in r²SCAN+rVV10. The other methods didn't test that.", "eV": {"r²SCAN+rVV10": 0.0}}, {"quantity": "largest rise", "definition": "Each method's own largest rise from one state to a later one, between the reactants and the products, among the states that it calculated. In r²SCAN+rVV10 it's from the path's end to the products apart.", "eV": {"r²SCAN+rVV10": 0.67, "HSE06-D3(BJ)": 0.64, "rev-vdW-DF2": 0.62, "RPBE": 0.35, "ωB97M-V": 0.6}, "agreement": "The slab's 4 methods with dispersion span 0.07 eV, or 10% of r²SCAN+rVV10's value.", "zero_point_term_to_add_eV": {"r²SCAN+rVV10": -0.1}}, {"quantity": "adsorption energy", "definition": "The energy of the adsorbed complex less that of the reactants apart. It's negative where the gas binds, before it reacts. Only places near the reacting sites were searched.", "eV": {"HSE06-D3(BJ)": -1.96, "rev-vdW-DF2": -1.85, "RPBE": -1.08, "ωB97M-V": -1.99}, "zero_point_term_to_add_eV": {"r²SCAN+rVV10": 0.18}}, {"quantity": "reaction energy", "definition": "The energy of the products apart less that of the reactants apart. It's negative where the step releases energy. The surface after was relaxed from this path's end, and may not be in its lowest form.", "eV": {"r²SCAN+rVV10": -1.67, "HSE06-D3(BJ)": -1.54, "rev-vdW-DF2": -1.43, "RPBE": -0.99, "ωB97M-V": -1.66}, "agreement": "The slab's 4 methods with dispersion agree on the sign, and span 0.24 eV, or 14% of r²SCAN+rVV10's value. RPBE, without dispersion, has the same sign as r²SCAN+rVV10.", "zero_point_term_to_add_eV": {"r²SCAN+rVV10": 0.1}}, {"quantity": "reaction energy before anything leaves", "definition": "The energy of the path's end less that of the reactants apart.", "eV": {"r²SCAN+rVV10": -2.35, "HSE06-D3(BJ)": -2.17, "rev-vdW-DF2": -2.05, "RPBE": -1.34, "ωB97M-V": -2.26}, "agreement": "The slab's 4 methods with dispersion agree on the sign, and span 0.30 eV, or 13% of r²SCAN+rVV10's value. RPBE, without dispersion, has the same sign as r²SCAN+rVV10.", "zero_point_term_to_add_eV": {"r²SCAN+rVV10": 0.2}}, {"quantity": "desorption energy of what leaves", "definition": "The energy of the products apart less that of the path's end. It includes the surface's relaxation afterwards, and no barrier to it was searched for.", "eV": {"r²SCAN+rVV10": 0.67, "HSE06-D3(BJ)": 0.64, "rev-vdW-DF2": 0.62, "RPBE": 0.35, "ωB97M-V": 0.6}, "agreement": "The slab's 4 methods with dispersion agree on the sign, and span 0.07 eV, or 10% of r²SCAN+rVV10's value. RPBE, without dispersion, has the same sign as r²SCAN+rVV10.", "zero_point_term_to_add_eV": {"r²SCAN+rVV10": -0.1}}], "notes": ["A separate search over sites and conformers found no product of this equation alone that lies more than 0.05 eV below this path's."], "states": {"about": "All of these are r²SCAN+rVV10's, unless a key names another method. An atom's number is its place in the cell, and a bonded neighbour is any atom within about 1.3 times the sum of the covalent radii, which at a saddle can be a mere contact. Energies count from the surface before the step, with any arriving gas far away. Stiff vibrations are the harmonic ones above 1300 cm⁻¹, of the atoms around the reacting bonds alone. A slab's gap and edges are those of the whole thin slab at its k-points, surface states and underside included, so they aren't the material's own. Where a molecule has no bound empty level, its LUMO is a state of its box. The dipole is the whole cell's, and is positive where its positive end is on top.", "in_order": [{"state": "the surface before the step", "is": "a minimum", "lengths_Å": {"Hf89–O99": 1.92}, "bonded_neighbours_Å": {"Hf89": "O99 1.92, O81 2.03, O77 2.10, O75 2.16, F103 2.09, F94 2.12", "O99": "Hf89 1.92, Hf88 1.96"}, "bader_charges_e": {"Hf89": 2.72, "O99": -1.22}, "gap_eV": {"r²SCAN+rVV10": 4.79, "HSE06-D3(BJ)": 5.96}, "band_edges_from_the_vacuum_eV": {"r²SCAN+rVV10": {"highest_filled": -8.08, "lowest_empty": -3.28}, "HSE06-D3(BJ)": {"highest_filled": -8.86, "lowest_empty": -2.9}}, "dipole_e_Å": 0.01, "angles_deg": {"Hf89–O99–Hf88": 114}}, {"state": "the first arriving gas", "is": "a molecule of HF", "lengths_Å": {"F105–H106": 0.92}, "stiff_vibrations_per_cm": [4095], "bonded_neighbours_Å": {"F105": "H106 0.92", "H106": "F105 0.92"}, "bader_charges_e": {"F105": -0.72, "H106": 0.72}, "homo_lumo_gap_eV": {"r²SCAN+rVV10": 9.73, "HSE06-D3(BJ)": 10.74}}, {"state": "the second arriving gas", "is": "a molecule of H₂O", "lengths_Å": {"O107–H108": 0.96}, "stiff_vibrations_per_cm": [1643, 3811, 3912], "bonded_neighbours_Å": {"O107": "H108 0.96, H109 0.96", "H108": "O107 0.96"}, "bader_charges_e": {"O107": -1.14, "H108": 0.57}, "homo_lumo_gap_eV": {"r²SCAN+rVV10": 7.22, "HSE06-D3(BJ)": 7.97}}, {"state": "the adsorbed complex", "is": "a minimum off the path, the lowest that was found with the gas whole, which may lie at another site", "lengths_Å": {"O107–H106": 2.74, "F105–H106": 1.0, "O107–H108": 0.96, "O107–Hf91": 2.19, "H106–O99": 1.41}, "stiff_vibrations_per_cm": [1635, 2458, 3145, 3826], "bonded_neighbours_Å": {"Hf91": "O100 1.95, O82 2.06, O80 2.16, O107 2.19, O76 2.27, F101 2.10, F95 2.16", "O99": "Hf89 1.96, Hf88 2.02", "F105": "H106 1.00", "H106": "F105 1.00", "O107": "H108 0.96, H109 1.00, Hf91 2.19", "H108": "O107 0.96"}, "bader_charges_e": {"Hf91": 2.77, "O99": -1.28, "F105": -0.77, "H106": 0.72, "O107": -1.26, "H108": 0.63, "sum over the atoms from the gas": 0.01}, "gap_eV": {"r²SCAN+rVV10": 4.78, "HSE06-D3(BJ)": 5.95}, "dipole_e_Å": 0.07, "other_bonds_since_the_reactants": "Hf91–O107 formed"}, {"state": "the path's start", "is": "no minimum, but the point from which DFT's free relaxation began, as the potential's search placed it", "energy_eV": -0.78, "lengths_Å": {"Hf89–F105": 3.6, "O107–H106": 1.61, "O99–H108": 2.6, "F105–H106": 0.95, "O107–H108": 0.97, "Hf89–O99": 1.94}}, {"state": "the path's end", "is": "a minimum", "energy_eV": -2.35, "lengths_Å": {"Hf89–F105": 1.95, "O107–H106": 0.97, "O99–H108": 1.02, "F105–H106": 1.85, "O107–H108": 1.57, "Hf89–O99": 2.08}, "stiff_vibrations_per_cm": [1648, 2801, 3634, 3840], "bonded_neighbours_Å": {"Hf89": "F105 1.95, F94 2.10, F103 2.10, O81 2.04, O99 2.08, O77 2.21, O75 2.33", "O99": "H108 1.02, Hf88 2.05, Hf89 2.08", "F105": "Hf89 1.95", "H106": "O107 0.97", "O107": "H109 0.96, H106 0.97", "H108": "O99 1.02"}, "bader_charges_e": {"Hf89": 2.81, "O99": -1.31, "F105": -0.73, "H106": 0.63, "O107": -1.17, "H108": 0.66}, "gap_eV": {"r²SCAN+rVV10": 4.78, "HSE06-D3(BJ)": 5.94}, "dipole_e_Å": 0.1}, {"state": "the surface after the step", "is": "a minimum", "lengths_Å": {"Hf89–F105": 1.92, "O99–H108": 0.97, "Hf89–O99": 2.12}, "stiff_vibrations_per_cm": [3781], "bonded_neighbours_Å": {"Hf89": "F105 1.92, F94 2.09, F103 2.11, O81 2.04, O99 2.12, O77 2.22, O75 2.32", "O99": "H108 0.97, Hf88 2.08, Hf89 2.12", "F105": "Hf89 1.92", "H108": "O99 0.97"}, "bader_charges_e": {"Hf89": 2.81, "O99": -1.27, "F105": -0.71, "H108": 0.63}, "gap_eV": {"r²SCAN+rVV10": 4.77, "HSE06-D3(BJ)": 5.94}, "band_edges_from_the_vacuum_eV": {"r²SCAN+rVV10": {"highest_filled": -8.11, "lowest_empty": -3.34}, "HSE06-D3(BJ)": {"highest_filled": -8.91, "lowest_empty": -2.97}}, "dipole_e_Å": -0.01}, {"state": "the leaving gas", "is": "a molecule of H₂O", "lengths_Å": {"O107–H106": 0.96}, "stiff_vibrations_per_cm": [1642, 3810, 3913], "bonded_neighbours_Å": {"H106": "O107 0.96", "O107": "H106 0.96, H109 0.96"}, "bader_charges_e": {"H106": 0.57, "O107": -1.14}, "homo_lumo_gap_eV": {"r²SCAN+rVV10": 7.22, "HSE06-D3(BJ)": 7.97}}]}, "structures": {"about": "Positions in Å of the reacting groups and the atoms that hold them, with the vacuum along +z. The minima and saddles are r²SCAN+rVV10's. The slab is periodic in its plane, so two bonded atoms may be printed a cell apart.", "the path's start": "O75 2.71 1.29 13.68; O77 3.17 -1.24 13.96; O81 5.06 1.66 14.69; Hf88 1.67 2.78 15.03; Hf89 3.72 0.27 15.33; F94 5.37 -0.97 15.77; O99 2.47 1.44 16.24; F103 2.71 -1.19 16.42; F105 4.72 0.17 18.79; H106 3.95 0.52 19.22; O107 2.56 1.20 19.67; H108 2.25 1.57 18.83; H109 2.63 1.94 20.28", "the path's end": "O75 2.68 1.31 13.73; O77 3.21 -1.24 13.98; O81 5.04 1.66 14.64; Hf88 1.61 2.82 14.90; Hf89 3.80 0.27 15.48; F94 5.38 -1.10 15.67; O99 2.21 1.38 16.24; F103 2.68 -1.23 16.45; F105 4.54 0.74 17.23; H106 3.59 1.57 18.57; O107 2.71 1.98 18.70; H108 2.31 1.61 17.22; H109 2.87 2.93 18.71"}, "notes_on_the_results": {"doubts": ["A form in which half of the F have changed places with O is lower by about 0.01 eV for each F."]}, "run_times": ["search for the step's paths with the learned potential PET-MAD and D3(BJ) (109 atoms): 5,647 s on 16 vCPUs (AMD EPYC).", "starts for a second search with the learned potential PET-MAD and D3(BJ) (109 atoms): 483 s on 8 vCPUs (AMD EPYC).", "searches for saddles and their ends with a learned potential, and not DFT (109 atoms): 22 s on one shared H100.", "single points on a second search's paths with the learned potential PET-MAD and D3(BJ) (109 atoms): 68 s on 4 vCPUs (AMD EPYC).", "r²SCAN+rVV10 relaxation, with the learned potential PET-MAD choosing the steps, 9 runs (104 to 109 atoms): 46 to 175 s each on 16 vCPUs (AMD EPYC, Intel Xeon).", "r²SCAN+rVV10 single point, with a search for lower electronic states, 11 runs (104 to 109 atoms): 93 to 167 s each on 16 vCPUs (AMD EPYC, Intel Xeon).", "r²SCAN+rVV10 relaxation of a molecule in the DFT code, with the learned potential PET-MAD choosing the steps, 3 runs (2 to 3 atoms): 11 to 29 s each on 8 vCPUs (AMD EPYC).", "r²SCAN+rVV10 single point of a molecule in the DFT code, with a search for lower electronic states, 3 runs (2 to 3 atoms): 12 to 25 s each on 8 vCPUs (AMD EPYC).", "r²SCAN+rVV10 search for saddles and their ends in the DFT code, with the learned potential PET-MAD choosing the steps (109 atoms): 296 s on 16 vCPUs (AMD EPYC).", "search for the lowest product with the learned potential PET-MAD and D3(BJ), 2 runs (106 to 109 atoms): 242 to 313 s each on 16 vCPUs (AMD EPYC, Intel Xeon).", "first guesses at the step's saddles with the learned potential PET-MAD and D3(BJ) (106 atoms): 240 s on 16 vCPUs (Intel Xeon).", "relaxations with a learned potential, and not DFT (106 atoms): 28 s on one shared H100.", "checks of the proposed structures with the learned potential PET-MAD and D3(BJ) (106 atoms): 22 s on 8 vCPUs (Intel Xeon).", "rev-vdW-DF2 single point of a molecule in the DFT code, with a search for lower electronic states, 3 runs (2 to 3 atoms): 9 to 18 s each on 8 vCPUs (AMD EPYC).", "RPBE single point of a molecule in the DFT code, with a search for lower electronic states, 3 runs (2 to 3 atoms): 6 to 9 s each on 8 vCPUs (AMD EPYC).", "HSE06-D3(BJ) single point of a molecule in the DFT code, with a search for lower electronic states, 3 runs (2 to 3 atoms): 12 to 19 s each on 8 vCPUs (AMD EPYC).", "ωB97M-V single point of a molecule in the DFT code, with a search for lower electronic states, 3 runs (2 to 3 atoms): 30 to 48 s each on 8 vCPUs (AMD EPYC).", "rev-vdW-DF2 single point, with a search for lower electronic states (104 atoms): 61 s on 16 vCPUs (AMD EPYC).", "RPBE single point, with a search for lower electronic states (104 atoms): 49 s on 16 vCPUs (AMD EPYC).", "HSE06-D3(BJ) single point, with a search for lower electronic states (104 atoms): 26 s on one H200.", "ωB97M-V single point, with a search for lower electronic states (104 atoms): 38 s on one H200.", "rev-vdW-DF2 single points on 3 structures in the DFT code, with a search for lower electronic states (109 atoms): 170 s on 16 vCPUs (AMD EPYC).", "RPBE single points on 3 structures in the DFT code, with a search for lower electronic states (109 atoms): 153 s on 16 vCPUs (Intel Xeon).", "HSE06-D3(BJ) single points on 3 structures in the DFT code, with a search for lower electronic states (109 atoms): 89 s on one H200.", "ωB97M-V single points on 3 structures in the DFT code, with a search for lower electronic states (109 atoms): 133 s on one H200.", "r²SCAN+rVV10 force constants by finite differences in the DFT code, 4 runs (104 to 109 atoms): 586 to 877 s each on 16 vCPUs (AMD EPYC).", "r²SCAN+rVV10 force constants by finite differences in the DFT code, 3 runs (2 to 3 atoms): 25 to 57 s each on 8 vCPUs (AMD EPYC)."]}